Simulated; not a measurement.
{"formula": "Pt2Te", "space_group": "P6_3/mmc", "property": "relaxed structure and formation energy", "method": {"name": "r²SCAN", "program": "our DFT code", "known_error": "On compounds other than oxides and halides in our tests, it missed measured formation enthalpies by 0.06 eV per atom and volumes by 1.6% on average. Its competing phases and elements may have used any of our builds. Put on one zero, their energies agreed within 0.13 meV per atom in nine of ten, but about one magnetic run in fifty ended in another state."}, "notes": ["A learned potential took the relaxation's first steps, and DFT finished it. No distortion of lower symmetry was looked for, except any that an order of spins or orbitals brings, so the crystal may be unstable against one.", "The values with spin–orbit coupling rest on a further run, with no atom moved. All the others leave it out. In our tests on six compounds, our DFT code and VASP differed by 0.01 eV per atom on average in the coupling's effect on the formation energy.", "The hull is built from a list of measured and predicted phases of these elements, in the same method. Most of those were relaxed by a learned potential and then loosely by DFT, which in a few left the potential's cell as it was.", "In our tests the cohesive energies of 22 transition metals missed by 0.4 eV per atom on average, and a compound carries its elements' errors in proportion.", "The states at the Fermi level are averaged over about 0.1 eV.", "The formation energy is relative to fcc Pt and trigonal Te.", "Our list of phases has no other structure of this formula, so none was compared."], "values": {"formation_energy_eV_per_atom": -0.189, "energy_above_hull_meV_per_atom": 65, "cohesive_energy_eV_per_atom": 4.73, "band_gap_eV": 0.0, "states_at_fermi_level_per_eV_per_atom": 0.5, "unenhanced_sommerfeld_coefficient_mJ_per_K2_per_mol_of_atoms": 1.17, "density_g_per_cm3": 14.65, "volume_Å3_per_atom": 19.57, "magnetic_order": "none", "formation_energy_with_spin_orbit_eV_per_atom": -0.14, "band_gap_with_spin_orbit_eV": 0.0, "states_at_fermi_level_with_spin_orbit_per_eV_per_atom": 0.53, "dimensions_of_bonding": 3, "is_polar": false, "nearest_neighbours_Å": {"Pt–Te": 2.69}, "neighbours": {"Pt": "3 Te at 2.69 Å and 4 Pt (3 at 2.71 and 1 at 2.94 Å)", "Te": "6 Pt at 2.69 Å [distorted TePt₆ trigonal prism]"}, "lowest_mixture_of_other_formulas": [{"formula": "PtTe", "space_group": "R-3m", "share_of_atoms": 0.667, "formation_energy_eV_per_atom": -0.381, "structure_is_from": "the Materials Project"}, {"formula": "Pt", "share_of_atoms": 0.333}], "energy_above_that_mixture_meV_per_atom": 65}, "structure": {"cell": {"a": 3.91, "c": 8.866}, "sites": [["Pt", "4f", "1/3", "2/3", 0.0841], ["Te", "2b", 0, 0, 0.25]], "relaxed_in": "r²SCAN", "before_relaxation": {"source": "a calculated one from the Alexandria database", "space_group": "P6_3/mmc", "cell": {"a": 3.963, "c": 8.818}, "sites": [["Pt", "4f", "1/3", "2/3", 0.0848], ["Te", "2b", 0, 0, 0.25]]}}, "notes_on_the_results": {"notes": ["Through its 3 Te, Pt shares a face with 1 Pt, and corners with 12 Pt (Pt–Te–Pt 93 to 130°).", "No lower state came from starting with parallel spins."]}, "run_times": {"relaxation_and_ground_state": ["The learned potential PET-MAD, first guess at the structure, which DFT may not use (6 atoms): 10 s on 4 vCPUs (Intel Xeon).", "Our DFT code, r²SCAN single point, 5 runs (6 atoms): from 8 s (108 k-points, spin-polarised) to 17 s (324 k-points, spin-polarised, light settings) on 4 vCPUs (Intel Xeon), summing to 56 s.", "Our DFT code, r²SCAN relaxation (6 atoms, 500 k-points, 6 steps): 12 s on 4 vCPUs (Intel Xeon Platinum 8488C).", "Our DFT code, r²SCAN single point with band energies (6 atoms, 500 k-points, bands at 185 k-points): 21 s on 4 vCPUs (Intel Xeon Platinum 8488C).", "Our DFT code, r²SCAN single point with density of states (6 atoms, 256 k-points, 2,048-point k-mesh for the density of states): 12 s on 4 vCPUs (Intel Xeon 6975P-C).", "Our DFT code, r²SCAN+SOC single point with density of states (6 atoms, 256 k-points, 2,048-point k-mesh for the density of states): 40 s on 4 vCPUs (Intel Xeon Platinum 8488C).", "Together these used 10 vCPU-minutes."]}}